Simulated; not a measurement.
{"formula": "Cr2PaSe6", "space_group": "C2/m", "property": "band gap", "method": {"name": "HSE06, without phonons or spin–orbit coupling", "program": "dft", "known_error": "In our tests HSE06 left no gap in two magnets that are measured to have one of about 1 eV or more."}, "notes": ["The calculation keeps the crystal's symmetry, so it could miss a gap that needs orbitals or charges to order, or atoms to pair.", "The remaining notes are on the crystal's structure and ground state.", "Few compounds of Pa have been made, so a missing competing phase is likelier than usual.", "Without a U, r²SCAN+rVV10 can turn an insulating sulfide or selenide with moments into a metal, as r²SCAN did GaV₄S₈ in our tests, though most such metals had no gap in HSE06 either.", "r²SCAN+rVV10 can give a metal moments that are too large, or that the real one lacks, and can choose the wrong order."], "caution": "The crystal's structure or ground state is in some doubt; see the notes after the results.", "structure": {"cell": {"a": 13.768, "b": 3.9, "c": 8.34, "beta": 103.51}, "sites": [["Cr", "4i", 0.3303, 0, 0.6635], ["Pa", "2a", 0, 0, 0], ["Se", "4i", 0.1531, 0, 0.52], ["Se", "4i", 0.2002, 0, 0.1501], ["Se", "4i", 0.4771, 0, 0.2249]], "relaxed_in": "r²SCAN+rVV10", "starting_structure": "a calculated one from the Alexandria database"}, "values": {"band_gap_eV": 0.0}, "ground_state": {"method": "r²SCAN+rVV10", "program": "dft", "energy_above_hull_meV_per_atom": 87, "band_gap_eV": 0.0, "band_gap_with_spin_orbit_eV": 0.0, "magnetic_order": "ferromagnetic", "kind_of_order_is_decided_in_this_method": false}, "notes_on_the_results": {"notes": ["Neither spin has a gap at the Fermi level in HSE06.", "The remaining notes are on the crystal's structure and ground state.", "The magnetic order is undecided, since the lowest states are too close to rank with confidence."]}, "run_times": {"this_property": ["HSE06 single point with band energies, 4 runs (9 atoms, 80 k-points, bands at 12 k-points, spin-polarised): 11 to 14 min each on 16 vCPUs (Intel Xeon), summing to 52 min.", "PBEsol+U single point, 7 runs (9 atoms, 12 k-points, spin-polarised): 10 to 20 s each on 4 vCPUs (Intel Xeon), summing to 1.9 min.", "PBEsol+U search for the lowest filling of the orbitals (9 atoms, 12 k-points, spin-polarised, light settings): 20 s on 4 vCPUs (Intel Xeon).", "Together these used 14 vCPU-hours."]}}